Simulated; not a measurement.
{"formula": "AgAlSiSe4", "space_group": "I-4", "property": "effective masses", "method": {"name": "r²SCAN+rVV10 without spin–orbit coupling or phonons, as the bare bands' conductivity masses, averaged over each edge's carriers at 300 K", "program": "The DFT code and BoltzTraP2 26.3.1", "known_error": "In our tests against HSE06 with spin–orbit coupling, r²SCAN's mean masses were 8% off for the electrons of 12 semiconductors and 13% off for the holes of nine, which were mostly too light."}, "notes": ["A carrier's mass is the harmonic mean over directions.", "The distance to the next band is the least at one k-point, among the states within 0.1 eV of the edge.", "Coordinates of k are in the reciprocal axes of the conventional cell.", "The remaining notes are on the crystal's structure and ground state.", "r²SCAN+rVV10 puts Cu's and Ag's filled d levels too high, so such a compound's gap is typically 0.6 to 1.1 eV too narrow, and can close."], "structure": {"cell": {"a": 5.92, "c": 9.968}, "sites": [["Ag", "2a", 0, 0, 0], ["Al", "2b", 0, 0, 0.5], ["Si", "2c", 0, 0.5, 0.25], ["Se", "8g", 0.2218, 0.2445, 0.3605]], "relaxed_in": "r²SCAN+rVV10", "starting_structure": "a calculated one, made by putting other elements into a structure from the Materials Project or the Crystallography Open Database and relaxing it with the learned potential PET-OMat"}, "values": {"electron_mass_mₑ": 0.28, "electron_masses_by_direction_mₑ": {"in the ab plane": 0.22, "along c": 0.61}, "electron_density_of_states_mass_mₑ": 0.3, "effective_density_of_conduction_states_at_300_K_per_cm3": 4.2e+18, "conduction_bottom_at": "Γ", "distance_to_the_next_conduction_band_eV": 0.43, "hole_mass_mₑ": 1.5, "hole_masses_by_direction_mₑ": {"in the ab plane": 1.4, "along c": 2.0}, "hole_density_of_states_mass_mₑ": 4.1, "effective_density_of_valence_states_at_300_K_per_cm3": 2.1e+20, "valence_top_at": "near k = (0.66, 0.08, 0)", "distance_to_the_next_valence_band_eV": 0.31}, "ground_state": {"method": "r²SCAN+rVV10", "program": "dft", "energy_above_hull_meV_per_atom": 6, "magnetic_order": "none"}, "run_times": {"this_property": ["r²SCAN+rVV10 single point with band energies, 3 runs (7 atoms, 4×4×4 k-mesh): from 10 s (bands at 1 k-point) to 21 s (bands at 88 k-points) on 4 vCPUs (AMD EPYC), summing to 45 s.", "r²SCAN+rVV10 single point with band energies, 4 runs (7 atoms, 4×4×4 k-mesh): from 11 s (bands at 279 k-points) to 22 s (bands at 320 k-points) on 16 vCPUs (AMD EPYC), summing to 61 s.", "BoltzTraP2, band interpolation and Boltzmann transport (7 atoms, 4 bands, 629 irreducible k-points): 21 s on 4 vCPUs (Intel Xeon).", "Together these used 21 vCPU-minutes."]}}